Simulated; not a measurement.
{"formula": "In12Ga2Sn5", "space_group": "C2/m", "property": "plasma frequency and Fermi velocity", "method": {"name": "r²SCAN", "program": "The DFT code and BoltzTraP2 26.3.1", "known_error": "In our tests on 28 metals, its plasma frequencies missed the measured ones by 13% in the median and were mostly too high, most of all in the magnets Fe and FeSn, at 1.7 and 2.6 times the measured."}, "notes": ["The sums over the Fermi surface are at 300 K, without spin–orbit coupling. The plasma frequency is Drude's, unscreened. All electrons are taken to have one mean free path λ, which isn't calculated. Correlations that make electrons heavier are left out.", "The remaining notes are on the crystal's structure and ground state.", "r²SCAN puts grey tin, the reference for Sn, about 0.1 eV per atom too far below white tin, the metal (against the real difference in Mehl et al., arXiv:2010.07168). So a metal's formation energy can be about 0.1 eV too high for each Sn atom, as our fit to measured intermetallics also finds, with a wide scatter. That changes its energy above the hull only where elemental Sn is a competing phase."], "caution": "Some of these results are doubtful; see the notes after them.", "structure": {"cell": {"a": 15.967, "b": 7.233, "c": 8.91, "beta": 98.83}, "sites": [["In", "4i", 0.04, 0, 0.1871], ["In", "4i", 0.475, 0, 0.3096], ["In", "8j", 0.1475, 0.2747, 0.4811], ["In", "8j", 0.1617, 0.2098, 0.8789], ["Ga", "4g", 0, 0.3142, 0], ["Sn", "2c", 0, 0, 0.5], ["Sn", "4i", 0.2335, 0, 0.2724], ["Sn", "4i", 0.3472, 0, 0.8428]], "relaxed_in": "r²SCAN", "starting_structure": "a calculated one from the Alexandria database"}, "values": {"plasma_frequency_eV": 4.5, "rms_fermi_velocity_1e5_m_per_s": 6.76, "resistivity_times_mean_free_path_1e-16_ohm_m2": 17.8, "lowest_plasma_frequency_eV": 4.14, "highest_plasma_frequency_eV": 5.1, "resistivity_times_mean_free_path_along_best_axis_1e-16_ohm_m2": 14.3, "resistivity_times_mean_free_path_along_worst_axis_1e-16_ohm_m2": 20.9}, "ground_state": {"method": "r²SCAN", "program": "dft", "energy_above_hull_meV_per_atom": 91, "magnetic_order": "none"}, "notes_on_the_results": {"notes": ["The plasma frequency is 5.10 eV at 10° from a, 4.20 along b and 4.14 at 10° from the normal to the ab plane, with a root mean square of 4.50. On their own k-mesh, these sums have 0.45 states per eV and atom at the Fermi level.", "The resistivity times λ is 14.3 × 10⁻¹⁶ Ω m² at 9° from a, 19.6 along b and 20.9 at 9° from the normal to the ab plane, with a harmonic mean of 17.8.", "A check of the slopes at some points suggests that the interpolation makes the plasma frequency about 3% too low."]}, "run_times": {"this_property": ["r²SCAN single point with band energies, 27 runs (19 atoms, 100 k-points): from 27 s (bands at 50 k-points) to 5.0 min (bands at 1,386 k-points) on 16 vCPUs, summing to 68 min.", "BoltzTraP2, band interpolation and Boltzmann transport, 5 runs (19 atoms): from 3 s (8 bands, 50 irreducible k-points) to 31 s (8 bands, 2,380 irreducible k-points) on 4 vCPUs (Intel Xeon), summing to 60 s.", "BoltzTraP2, band interpolation and Boltzmann transport, 2 runs (19 atoms, 9 bands): 1.7 min (6,934 irreducible k-points) and 10 min (14,037 irreducible k-points) on 32 vCPUs.", "Together these used 25 vCPU-hours."]}}